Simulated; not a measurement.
{"property": "cleavage", "host": "Ru", "host_structure": "hcp", "plane": "(1 0 -1 1)", "series": ["The cleavage of hcp Ru", "The cleavage of hcp crystals on (1 0 -1 1)"], "definition": "The work of separation is the energy to part the crystal at a cut, per unit area, and so is the sum of the two new faces' energies. The rigid one moves the two sides apart with no atom relaxed, and the traction is its slope with the opening. The cut is the one with the lowest relaxed work that was found in the plane's own cell, and the lowest work also counts any wider cell that was searched. Griffith's toughness is the stress intensity at which a sharp mode-I crack on this plane releases the lowest work, by anisotropic elasticity in plane strain. It is given as a range over the directions of the crack's front. It leaves out lattice trapping and plastic flow, so a ductile metal's real toughness is far higher. The z axis is the plane's normal, so a slab's upper face is (1 0 -1 1).", "method": "r²SCAN in VASP 6.6.1 (a patched build), on 16 atoms that are 16.4 Å thick, in a cell of 2.70 × 5.05 Å at 74°, with about 12.5 Å of vacuum once they're apart. The learned potential PET-MAD ranked 3 cuts of the plane's own cell, and searched the lowest for other forms, in 66 relaxations from shakes and bursts of heat. It searched 2 doubled cells and the 2×2 one likewise, for reconstructions and stepped cuts, in 422 more. r²SCAN then relaxed the starts that are listed, and every value and structure here is DFT's. No atom was added or removed, and a reconstruction of a longer period would be missed. Proposed forms in which a layer peels off, or a whole dense plane of a clean face slides onto other sites, were left out, since in a metastable crystal they begin another phase. The slab's middle, with 4 of its atoms, was held as in the crystal. The rest was relaxed on 108 k-points, and the energy is on 243 k-points, with Methfessel–Paxton smearing of 0.16 eV and, where its faces differ, a dipole correction. A relaxation had that only if the slab has a gap and its two vacuum levels differ by over 1 eV. The closed cell has the same points in the plane, and its cut was opened by lengthening its third vector, with fewer points along that as it opens, which can move the curve's tail by up to 3% of the work. All values are from plane waves to 600 eV and the PAW dataset Ru_sv_GW. Stresses were corrected for the basis's Pulay stress. Moments, parallel on each face, were tried on any d elements among the atoms that lose bonds. A magnetic state is given if it's over 4 meV lower, so where moments are just setting in, a traction can be too high by a few per cent of the peak. PBEsol, RPBE and r²SCAN+rVV10 repeated the key energies, and the traction at r²SCAN's peak, as single points on its structures, strained to their own lattices, but for r²SCAN+rVV10, which is on r²SCAN's. The other functionals had the starting moments of r²SCAN's magnetic states, and tried no others. Bader's charges are from critic2. Neighbours are listed out to 3.22 Å, or to 1.22 times the nearest one's distance if that is more, and gaps are those on the k-mesh. There is no spin–orbit coupling, zero-point motion or temperature.", "known_errors": "The main method missed its check against published measurements, most of them taken from abstracts or at second hand: Griffith's toughness was off by 64% (1.3 MPa√m) at the median of 12 measured planes of metallic crystals, and too low in 9, as plastic flow adds to the real one, and the order was right in 60% of the pairs whose measurements differ by over 30%. The plane of lowest toughness was one that is seen to cleave most readily in 36 of 47 crystals. In a sample of planes, a finer k-mesh or a thicker slab moved the work by under 1%, but by 3% where a face reconstructs deeply. Single points in a second code, our DFT code, on the same structures gave most works within 2%, and all within about 4%. With dispersion a slab still attracts its images: twice the vacuum raised such functionals' works by up to 0.013 J/m², which is 3% of a layered crystal's. A harder search of the wider cells was then added wherever a wider form competes, except in metallic elements, but such a plane may have a still lower one. The traction is that of the cut of the lowest rigid work, and on the learned potential another cut's peak is over 10% lower in 4% of planes.", "rigid_work_of_separation_J_per_m2": {"r2SCAN": 6.58, "PBEsol": 6.96, "RPBE": 5.6, "r2SCAN+rVV10": 7.4}, "relaxed_work_of_separation_J_per_m2": {"r2SCAN": 6.33, "PBEsol": 6.73, "RPBE": 5.39, "r2SCAN+rVV10": 7.14}, "agreement_on_the_lowest_work": "The methods span 1.75 J/m², or 27% of their mean size.", "peak_traction_GPa": {"r2SCAN": 45.8, "PBEsol": 48.4, "RPBE": 40.3, "r2SCAN+rVV10": 48.3}, "agreement_on_the_traction": "The methods span 8.1 GPa, or 18% of their mean size.", "opening_at_the_peak_r2SCAN_ang": 0.52, "Griffith_toughness_r2SCAN_MPa_sqrt_m": [1.84, 1.87], "stiffness_along_the_normal_r2SCAN_GPa": 602, "cut": {"bonds_broken_in_the_cell": "3 Ru–Ru of 2.64 Å, 4 Ru–Ru of 2.70 Å", "outermost_atoms": "1 Ru on both faces", "gap_between_its_atomic_planes_ang": 1.71, "bonds_broken_per_nm2": 53.2, "rigid_work_per_broken_bond_r2SCAN_eV": 0.77}, "perfect_crystal_r2SCAN": {"space_group": "P6_3/mmc (194)", "conventional_cell_to_which_the_indices_refer": {"a_ang": 2.704, "c_ang": 4.26, "gamma": 120.0}, "atoms": [{"element": "Ru", "neighbours_ang": "6 Ru at 2.641, 6 Ru at 2.704", "bader_charge_e": 0.0}]}, "rigid_opening_r2SCAN": {"columns": ["opening_ang", "energy_J_per_m2", "traction_GPa"], "rows": ["0 | 0.0 | 0.11", "0.15 | 0.213 | 26.2", "0.3 | 0.721 | 40.0", "0.45 | 1.367 | 45.3", "0.52 | 1.686 | 45.8", "0.6 | 2.05 | 45.4", "0.8 | 2.923 | 41.6", "1.05 | 3.867 | 34.0", "1.4 | 4.857 | 23.2", "1.9 | 5.714 | 12.3", "2.6 | 6.265 | 4.79", "3.6 | 6.51 | 1.16", "apart | 6.578 | –"]}, "starts_on_the_coarser_mesh_r2SCAN": [{"start": "the rigid cut", "work_J_per_m2": 6.33, "ended": "as the one given"}, {"start": "the rigid cut", "cut": {"bonds_broken_in_the_cell": "5 Ru–Ru of 2.64 Å, 4 Ru–Ru of 2.70 Å", "outermost_atoms": "1 Ru on both faces", "gap_between_its_atomic_planes_ang": 0.34}, "work_J_per_m2": 7.52}, {"start": "a shake of the best", "work_J_per_m2": 6.33}], "relaxed_slab_r2SCAN": {"work_function_eV": 4.95, "outermost_atoms_of_either_face": [{"element": "Ru", "depth_ang": 0.0, "moved_outwards_ang": -0.1, "moved_sideways_ang": 0.01, "neighbours_ang": "1 Ru at 2.521, 2 Ru at 2.600, 2 Ru at 2.614, 1 Ru at 2.673, 2 Ru at 2.704", "bader_charge_e": -0.05}, {"element": "Ru", "depth_ang": 0.28, "moved_outwards_ang": -0.04, "moved_sideways_ang": 0.03, "neighbours_ang": "2 Ru at 2.600, 4 Ru at 2.633, 1 Ru at 2.673, 2 Ru at 2.704", "bader_charge_e": -0.05}, {"element": "Ru", "depth_ang": 1.93, "moved_outwards_ang": 0.01, "moved_sideways_ang": 0.01, "neighbours_ang": "2 Ru at 2.614, 4 Ru at 2.631, 2 Ru at 2.650, 2 Ru at 2.704, 2 Ru at 2.730", "bader_charge_e": 0.04}, {"element": "Ru", "depth_ang": 2.26, "moved_outwards_ang": 0.03, "moved_sideways_ang": 0.0, "neighbours_ang": "1 Ru at 2.521, 4 Ru at 2.635, 1 Ru at 2.647, 2 Ru at 2.661, 2 Ru at 2.704, 2 Ru at 2.734", "bader_charge_e": 0.06}], "structure": {"cell_ang": [[2.704, 0.0, 0.0], [1.352, 4.862, 0.0], [0.0, 0.0, 27.2]], "atoms_ang": ["Ru 0.000 -2.055 6.354", "Ru 0.000 0.603 6.634", "Ru 1.352 -0.931 8.288", "Ru 1.352 1.696 8.616", "Ru 2.704 0.215 10.365", "Ru 2.704 2.832 10.703", "Ru 4.056 1.336 12.407", "Ru 4.056 3.955 12.749", "Ru 5.408 2.464 14.459", "Ru 5.408 5.083 14.801", "Ru 6.760 3.587 16.505", "Ru 6.760 6.205 16.843", "Ru 8.113 4.724 18.591", "Ru 8.113 7.351 18.920", "Ru 9.465 5.816 20.574", "Ru 9.465 8.475 20.854"]}}, "run_times": ["r²SCAN relaxation of the crystal, in VASP (2 atoms): 491 s on 16 vCPUs (AMD EPYC).", "a search of cuts and their faces on the learned potential PET-MAD (16 atoms): 157 s on 16 vCPUs (AMD EPYC).", "r²SCAN relaxation of a slab, in VASP, 2 runs (16 atoms): 1,971 to 4,258 s each on 16 vCPUs (AMD EPYC).", "r²SCAN trial of moments, in VASP (16 atoms): 3,228 s on 16 vCPUs (AMD EPYC).", "r²SCAN relaxation of a slab, from a shake, in VASP (16 atoms): 5,802 s on 16 vCPUs (Intel Xeon).", "r²SCAN single point of a slab, in VASP, 4 runs (16 atoms): 644 to 4,546 s each on 16 vCPUs (AMD EPYC).", "r²SCAN single point of the closed cell, in VASP (16 atoms): 2,297 s on 16 vCPUs (AMD EPYC).", "r²SCAN single point of a partly opened cut, in VASP, 11 runs (16 atoms): 1,443 to 4,505 s each on 16 vCPUs (AMD EPYC, Intel Xeon).", "PBEsol relaxation of the crystal, in VASP (2 atoms): 73 s on 16 vCPUs (AMD EPYC).", "PBEsol single point of the closed cell, in VASP (16 atoms): 1,522 s on 16 vCPUs (AMD EPYC).", "PBEsol single point of a slab, in VASP, 2 runs (16 atoms): 915 to 1,028 s each on 16 vCPUs (AMD EPYC).", "PBEsol single point of a partly opened cut, in VASP (16 atoms): 1,395 s on 16 vCPUs (AMD EPYC).", "RPBE relaxation of the crystal, in VASP (2 atoms): 80 s on 16 vCPUs (AMD EPYC).", "RPBE single point of the closed cell, in VASP (16 atoms): 1,340 s on 16 vCPUs (AMD EPYC).", "RPBE single point of a slab, in VASP, 2 runs (16 atoms): 715 to 995 s each on 16 vCPUs (AMD EPYC, Intel Xeon).", "RPBE single point of a partly opened cut, in VASP (16 atoms): 1,109 s on 16 vCPUs (AMD EPYC).", "r²SCAN+rVV10 single point of the closed cell, in VASP (16 atoms): 2,003 s on 16 vCPUs (AMD EPYC).", "r²SCAN+rVV10 single point of a slab, in VASP, 2 runs (16 atoms): 2,052 to 3,242 s each on 16 vCPUs (AMD EPYC, Intel Xeon).", "r²SCAN+rVV10 single point of a partly opened cut, in VASP (16 atoms): 1,513 s on 16 vCPUs (Intel Xeon).", "a search of faces in a wider cell on the learned potential PET-MAD, 3 runs (32 to 64 atoms): 357 to 1,302 s each on 16 vCPUs (AMD EPYC).", "r²SCAN phonons and stiffness of the unstrained crystal, in VASP (36 atoms): 9,406 s on 32 vCPUs (AMD EPYC)."]}